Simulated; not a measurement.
{"formula": "NbVRh6", "space_group": "P4/mmm", "property": "optical response and colour of a metal", "method": {"name": "r²SCAN", "program": "dft", "known_error": "In our tests on 21 metals, its reflectance near 633 nm missed the measured one by 4 percentage points in the median, but by 19 to 28 in copper, TiN and AuAl₂, and in an earlier test by 38 in VN."}, "notes": ["The spectrum is that of independent particles, without local fields or spin–orbit coupling. The free electrons' damping isn't calculated, but taken as 0.1 eV. The transitions between bands are smeared by 0.1 eV, and their lifetimes, which would smooth peaks and dips, are left out.", "A reflectance is a flat surface's at normal incidence, and the colour is that of its mirror reflection in daylight. They and ε are means over polarisations. The film is free-standing and has that mean ε, and the sunlight is AM1.5G. The sphere is far smaller than the wavelength, and a value for a range is a mean over photon energy.", "The lowest plasmon is taken as the first energy at which ε₁ rises through zero with an ε₂ under 2, or under 5 if that zero is sharp. The strongest peak of energy loss can lie far higher. Over 8 eV ε₁ often grazes zero, so the plasmon can be many eV wide, and another zero could have counted. Its energy hasn't been tested against measurement."], "structure": {"cell": {"a": 3.823, "c": 7.637}, "sites": [["Nb", "1a", 0, 0, 0], ["V", "1b", 0, 0, 0.5], ["Rh", "1c", 0.5, 0.5, 0], ["Rh", "1d", 0.5, 0.5, 0.5], ["Rh", "4i", 0, 0.5, 0.2572]], "relaxed_in": "r²SCAN", "starting_structure": "a calculated one from the Alexandria database"}, "values": {"unscreened_plasma_energy_of_free_electrons_eV": 5.49, "least_unscreened_plasma_energy_over_polarisations_eV": 5.31, "polarisation_of_plasmon_and_onset": "none, as they are those of the mean ε", "lowest_plasmon_eV": 9.66, "interband_onset_eV": null, "reflectance_percent": {"450 nm": 69, "550 nm": 72, "633 nm": 69, "650 nm": 69}, "permittivity_at_633_nm": {"ε1": -3.0, "ε2": 54}, "interband_ε2": {"0.5 eV": 26, "0.75 eV": 49, "1 eV": 65, "1.25 eV": 64, "1.5 eV": 64, "2 eV": 53, "3 eV": 29, "5 eV": 6.6}, "plasmonic_quality_−ε1/ε2_at_633_nm": 0.06, "colour_CIELAB": {"L*": 87, "a*": -2, "b*": 1, "C*": 2}, "sunlight_absorbed_by_an_opaque_piece_percent": 31, "daylight_through_a_10_nm_film_percent": 7, "width_of_hyperbolic_range_eV": 0.0, "absorption_of_a_small_sphere_in_water_um2_per_um3": {"400 to 700 nm": 6.3, "700 to 1350 nm": 2.1}, "mean_interband_ε2_from_800_to_2500_nm": 56}, "ground_state": {"method": "r²SCAN", "program": "dft", "energy_above_hull_meV_per_atom": 14, "magnetic_order": "none"}, "notes_on_the_results": {"notes": ["The free electrons' plasma energy is 5.49 eV (5.6 across c and 5.3 along c). The mean ε₁ first rises through zero at 0.61 eV, but with an ε₂ of 48 that is too damped to count as a plasmon. The lowest zero that is sharp, or has little loss, is the plasmon at 9.66 eV.", "Up to 8 eV, the mean ε₂ of the transitions between bands has a local peak of 65 at 1.4 eV. It is already over 1 at 0.3 eV, the lowest energy that is looked at, so no onset is given. A clear window, in which it stays under 1 just above the plasmon, is looked for only where the plasmon lies under 5 eV.", "The absorption of a small sphere of it in water has no strong, clear peak between 0.5 and 5 eV, but rises to 47 μm² per μm³ by 5 eV. The sphere's plasmon needs ε₁ near −3.5 and a small ε₂.", "From 1.75 eV to 1.80 eV, ε₁ is negative for one polarisation and positive for another. But to count as hyperbolic it has to be larger in size than ε₂ in both, and no such range is 0.05 eV wide. Within that stretch it comes nearest at 1.77 eV, where ε is 1.3 + 58i across c and −1.1 + 60i along c."]}, "run_times": {"this_property": ["r²SCAN single point with independent-particle optics (8 atoms, 512 k-points, 142 bands, k·p interpolation between the k-points): 1.8 min on 4 vCPUs (AMD EPYC)."]}}